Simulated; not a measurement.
{"formula": "Hf2ZrSi", "space_group": "Cmcm", "property": "orbital make-up of the electronic states", "method": {"name": "r²SCAN, with Löwdin's projections of the states", "program": "our DFT code", "known_error": "In our tests on 61 crystals, our DFT code and VASP agreed within 0.05 eV on a centre and 1 point on a share nine times in ten, but another choice of orbitals often changes a share by 10 to 60% of itself, and typically moves a centre by 0.1 eV, or by 0.3 for an early metal's d and 0.7 for a metal's p."}, "notes": ["Our DFT code projects the states on free atoms' orbitals, made orthogonal by Löwdin's method, and our own script averages over energy, so counts and shares are approximate.", "A shell's centre is the mean energy of the middle 80% of its filled states, over all its element's atoms, and its marks are the means around their 10% and 90% points. Its count includes its share of the bonds, so a formally empty shell has one too.", "Energies are from the Fermi level, and states are counted down to −17 eV. A shell may have gaps between its marks, so its centre is a mean and needn't be a level. Weight in a distant band can pull a mark far out, and the centre too.", "Densities of states are of both spins, and are converged to about 5%, except beside narrow peaks and in dips. Those at the Fermi level are averaged over about 0.1 eV, so beside a steep edge they take in its tail.", "The rest of the states lies in shells that aren't named, such as most elements' outer s, or in no orbital, as between the atoms. Most metals' empty p shells aren't projected on, so their neighbours' counts and shares take in part of that weight.", "These states are calculated without spin–orbit coupling, which would split Hf 5d."], "values": {"filled_shells": {"Hf 5d": {"electrons_per_atom": 3.0, "centre_eV": -1.59, "lower_mark_eV": -4.7, "upper_mark_eV": -0.3}, "Zr 4d": {"electrons_per_atom": 3.1, "centre_eV": -1.37, "lower_mark_eV": -4.0, "upper_mark_eV": -0.3}, "Si 3p": {"electrons_per_atom": 3.1, "centre_eV": -2.79, "lower_mark_eV": -4.6, "upper_mark_eV": -0.9}}, "states_at_the_fermi_level_per_eV_per_atom": 0.71, "mean_states_per_eV_per_atom_in_ranges_from_the_fermi_level": {"−1.5 to 0 eV": 1.1, "−0.3 to 0 eV": 0.81, "0 to 0.3 eV": 0.7, "0 to 1.5 eV": 0.67}, "shares_at_the_fermi_level_percent": {"Hf 5d": 56, "Zr 4d": 30, "Si 3p": 5, "the rest": 9}, "states_at_the_fermi_level_per_eV_per_atom_of_its_element": {"Hf 5d": 0.8, "Zr 4d": 0.84, "Si 3p": 0.14}}, "structure": {"cell": {"a": 3.618, "b": 10.701, "c": 8.384}, "sites": [["Hf", "8f", 0, 0.1379, 0.044], ["Zr", "4c", 0, 0.438, 0.25], ["Si", "4c", 0, 0.7368, 0.25]], "relaxed_in": "r²SCAN", "starting_structure": "a calculated one from the Alexandria database"}, "ground_state": {"method": "r²SCAN", "program": "our DFT code", "energy_above_hull_meV_per_atom": 70, "magnetic_order": "none"}, "notes_on_the_results": {"notes": ["Within 1.5 eV of the Fermi level the density of states, per eV and atom and averaged over about 0.1 eV, is highest (1.76) at −0.75 eV. It stays above half of that from −1.28 to −0.23 eV. Within 1.5 eV of the Fermi level it is lowest (0.43) at +0.60 eV."]}, "run_times": {"this_property": ["Our DFT code, r²SCAN single point with density of states (8 atoms, 500 k-points, 2,888-point k-mesh for the density of states): 38 s on 16 vCPUs (AMD EPYC)."]}}